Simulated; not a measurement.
{"formula": "CoP2", "space_group": "P2_1/c", "property": "large polarons", "method": {"name": "r²SCAN, by Fröhlich's model and Feynman's solution of it, from the band masses, the Born charges and the vibrations at Γ", "program": "dft", "known_error": "In our tests on six simple semiconductors and halides, the electrons' coupling lay within 20% of the value that follows from measurements in five (listed by Devreese, arXiv:cond-mat/0004497) and was half of it in CuCl (whose measured phonon we took from memory), and holes, edges of d or f bands and compounds of Pb, Bi or Po weren't tested."}, "notes": ["Masses are in electron masses, at the polar phonons' energy from each band edge, and α is the Fröhlich coupling. The model leaves out short-range forces, which can trap a carrier whatever its α.", "Here k is in the reciprocal vectors of the cell that is given."], "caution": "Some of these results are doubtful; see the notes after them.", "structure": {"cell": {"a": 5.519, "b": 5.523, "c": 5.586, "beta": 114.34}, "sites": [["Co", "4e", 0.2279, 0.0019, 0.2123], ["P", "4e", 0.1607, 0.1279, 0.8187], ["P", "4e", 0.3424, 0.6262, 0.1327]], "relaxed_in": "r²SCAN", "starting_structure": "a measured one from the Crystallography Open Database"}, "values": {"electron_frohlich_coupling": null, "electron_polaron_binding_meV": null, "electron_polaron_mass_m_e": null, "hole_frohlich_coupling": 0.177, "hole_polaron_binding_meV": 9.4, "hole_polaron_mass_m_e": 0.59, "mean_longitudinal_polar_phonon_meV": 53}, "ground_state": {"method": "r²SCAN", "program": "dft", "energy_above_hull_meV_per_atom": 0, "magnetic_order": "none"}, "notes_on_the_results": {"notes": ["ε∞ is 21.12 and ε₀ is 29.5, and 1/ε∞ − 1/ε₀, as a mean over directions, is 0.0134. The longitudinal polar modes that screen most lie between 46 and 60 meV.", "Electrons, at a point near k = (0.04, 0, 0.22): the conductivity mass is 1.2, and α uses ⟨√m⟩² = 1.6. Summed over the polar modes, α is 0.27, and with a mean phonon of 53 meV the length √(ħ/2mω) is 6.7 Å. The polaron is bound by 14.2 meV, and its mass is 1.2. With the band's anisotropy, the coupling is taken to add to the polaron's mass as α = 0.38 would in a round band. By direction and band, the masses run from about 0.47 to 4.6 or more, so one mass stands for them only roughly. None of these numbers for the electrons counts as a value, since in r²SCAN another valley at a point near k = (0.18, 0.38, 0.2), or a flat stretch of the band, lies within 0.05 eV of their edge, and the model leaves that out.", "Holes, at the zone-boundary point k = (0.5, 0, 0): the conductivity mass is 0.57, and α uses ⟨√m⟩² = 0.69. Summed over the polar modes, α is 0.18, and with a mean phonon of 53 meV the length √(ħ/2mω) is 10.2 Å. The polaron is bound by 9.4 meV, and its mass is 0.59. With the band's anisotropy, the coupling is taken to add to the polaron's mass as α = 0.22 would in a round band. By direction and band, the masses run from about 0.26 to 1.6 or more, so one mass stands for them only roughly. Another valley at a point near k = (0.17, 0, 0.35), 0.10 eV further from the gap, is left out.", "With so narrow a calculated gap, ε∞ and a light band's mass can be far off, and the polarons' values with them.", "The remaining notes are on the crystal's structure and ground state.", "Learned potentials relaxed some other structures of this formula and put them higher, and DFT didn't calculate them, so one may still be lower.", "At its size, the gap in r²SCAN is typically 20 to 40% too narrow, by our tests, and can be under half the real one."]}, "run_times": {"this_property": ["r²SCAN DFPT Γ-point phonons, permittivity and Born charges with their ground state (12 atoms, 252 k-points, 252-point k-mesh for the density and further k-points of its own for the field's response): 74 s on 16 vCPUs (AMD EPYC).", "r²SCAN single point with band energies, 2 runs (12 atoms, 150 k-points): 7 s (bands at 105 k-points) and 8 s (bands at 197 k-points) on 16 vCPUs (AMD EPYC).", "r²SCAN single point with band energies, 6 runs (12 atoms, 150 k-points): from 12 s (bands at 1 k-point) to 17 s (bands at 44 k-points) on 4 vCPUs (Intel Xeon), summing to 92 s.", "Together these used 30 vCPU-minutes."]}}